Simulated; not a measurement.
{"formula": "NiRh2Ir", "space_group": "P4mm", "property": "magnetic ground state among collinear orders", "method": {"name": "r²SCAN", "program": "dft", "known_error": "On metals of V to Ni other than oxides and halides in our tests, it told rightly whether a magnet has a net moment or is an antiferromagnet in 82 of 96, made strong magnets' net moments 14% too large on average, and gave moments to 13 of 22 that have no magnetic order. Its competing phases and elements may have used any of our builds. Put on one zero, their energies agreed within 0.13 meV per atom in nine of ten, but about one magnetic run in fifty ended in another state."}, "notes": ["The moments are spins alone, and a site's is that within a sphere whose radius is about 0.4 of its atom's shortest bond.", "A label such as Rh1 counts that element's sites, in the structure's order.", "The values with spin–orbit coupling rest on a further run, with no atom moved and the spins started along c. All the others leave it out.", "Moments that are too large can reverse the polarisation's sign, as they do in iron.", "In our tests r²SCAN made most magnetic metals' net moments too large, a few by over half. A weak moment can be several times too large, and even a large one may not be real."], "caution": "Some of these results are doubtful; see the notes after them.", "structure": {"cell": {"a": 2.683, "c": 7.273}, "sites": [["Ni", "1a", 0, 0, 0], ["Rh", "1a", 0, 0, 0.4978], ["Rh", "1b", 0.5, 0.5, 0.7609], ["Ir", "1b", 0.5, 0.5, 0.2377]], "relaxed_in": "r²SCAN", "starting_structure": "a calculated one from the Alexandria database"}, "values": {"magnetic_order": "ferromagnetic", "kind_of_order_is_decided_in_this_method": true, "net_moment_μB_per_formula_unit": 0.61, "magnetisation_T": 0.14, "site_moments_μB": {"Ni": 0.5, "Rh1": -0.1, "Rh2": 0.18, "Ir": 0.07}, "spin_polarisation_at_fermi_level_percent": -12, "with_spin_orbit": {"sizes_of_spin_moments_μB": {"Ni": 0.47, "Rh": 0.13}, "net_spin_moment_μB_per_formula_unit": 0.59}, "without_it_on_the_same_k_points": {"sizes_of_spin_moments_μB": {"Ni": 0.5, "Rh": 0.14}, "net_spin_moment_μB_per_formula_unit": 0.6}, "list_of_orders": [{"order": "parallel spins", "energy_meV_per_magnetic_atom": 0}, {"order": "spins opposed in half of the Ni–Ni pairs at 2.68 Å (0.3 μB on Ni and no moment on Rh)", "energy_meV_per_magnetic_atom": 5.1}, {"order": "spins opposed in all of the Ni–Ni pairs at 2.68 Å (0.3 μB on Ni and no moment on Rh)", "energy_meV_per_magnetic_atom": 9.8}, {"order": "no moments", "energy_meV_per_magnetic_atom": 12.2}]}, "ground_state": {"method": "r²SCAN", "program": "dft", "energy_above_hull_meV_per_atom": 41}, "notes_on_the_results": {"notes": ["By their coarse meshes of k-points, the list's energies can be several meV off.", "The polarisation is averaged over about 0.1 eV, and is negative since it favours the minority spin.", "DFT often gives a metal weak moments that the real one lacks, so this one's may not be real.", "This is the lowest state found from 13 collinear starts. The list's distances and energies, per Ni, are from rougher runs with fewer k-points, on the structure relaxed from parallel spins. With the two compared states relaxed and with the full k-points, the best other state lies 6.9 meV per Ni higher."]}}